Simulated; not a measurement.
{"formula": "SrAg3As2", "space_group": "C2/m", "property": "band gap", "method": {"name": "HSE06, without phonons or spin–orbit coupling", "program": "dft", "known_error": "In our tests HSE06 closed several narrow gaps, of up to 0.3 eV, and an optical one of 0.75 eV. A zero can also be false where the real crystal has a lower symmetry."}, "structure": {"cell": {"a": 16.483, "b": 4.393, "c": 7.915, "beta": 115.71}, "sites": [["Sr", "4i", 0.1444, 0, 0.0617], ["Ag", "4i", 0.0538, 0, 0.3945], ["Ag", "4i", 0.3112, 0, 0.559], ["Ag", "4i", 0.4001, 0, 0.3186], ["As", "4i", 0.2012, 0, 0.7215], ["As", "4i", 0.4829, 0, 0.8274]], "relaxed_in": "r²SCAN", "starting_structure": "a calculated one from the Alexandria database"}, "values": {"band_gap_eV": 0.0}, "ground_state": {"method": "r²SCAN", "program": "dft", "energy_above_hull_meV_per_atom": 29, "band_gap_eV": 0.0, "magnetic_order": "none"}, "run_times": {"this_property": ["HSE06 single point with band energies (12 atoms, 72 k-points, bands at 11 k-points): 47 s on 16 vCPUs (AMD EPYC)."]}}